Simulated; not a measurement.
{"formula": "CsAgMgS2", "space_group": "Cmme", "property": "band gap under pressure", "method": {"name": "r²SCAN+rVV10, from cells of slightly less and more volume with the shape and atoms relaxed, at 0 K", "program": "dft", "known_error": "In our tests of r²SCAN on nine mostly stiff crystals without moments, the gap's dE/d ln V was on average 1.0 eV from the measured one and its dE/dP 7 meV per GPa, though a soft crystal's error per GPa can be many times that."}, "notes": ["The remaining notes are on the crystal's structure and ground state.", "r²SCAN+rVV10 puts Cu's and Ag's filled d levels too high, so such a compound's gap is typically 0.6 to 1.1 eV too narrow, and can close."], "values": {"gap_slope_with_pressure_meV_per_GPa": -95.4, "gap_slope_with_log_volume_eV": 2.49, "least_direct_gap_slope_with_log_volume_eV": 2.39, "hydrostatic_bulk_modulus_GPa": 26.1}, "structure": {"cell": {"a": 6.165, "b": 14.066, "c": 6.169}, "sites": [["Cs", "4g", 0, 0.25, 0.2271], ["Ag", "4c", 0, 0, 0], ["Mg", "4b", 0.25, 0, 0.5], ["S", "8m", 0, 0.1048, 0.6997]], "relaxed_in": "r²SCAN+rVV10", "starting_structure": "a calculated one, made by putting other elements into a structure from the Materials Project or the Crystallography Open Database and relaxing it with the learned potential PET-OMat"}, "ground_state": {"method": "r²SCAN+rVV10", "program": "dft", "energy_above_hull_meV_per_atom": 0, "band_gap_eV": 2.66, "magnetic_order": "none"}, "notes_on_the_results": {"notes": ["With 2% less and more volume (steps of 0.02 in ln V), and the shape and atoms relaxed, the pressure changes by +0.55 and −0.49 GPa, which is a bulk modulus of 26.1 GPa. Each 1% of volume changes a by 0.30%, b by 0.40% and c by 0.30%.", "The r²SCAN+rVV10 gap changes by −50 meV when squeezed and by +50 meV when stretched, so dE/d ln V is 2.49 eV and dE/dP is −95.4 meV per GPa.", "The least direct gap changes by −48 meV when squeezed and by +48 meV when stretched, so its dE/d ln V is 2.39 eV and its dE/dP is −91.7 meV per GPa."]}, "run_times": {"this_property": ["r²SCAN+rVV10 relaxation in a fixed cell, 6 runs (10 atoms, 144 k-points): from 4 s (2 steps) to 13 s (4 steps) on 16 vCPUs, summing to 46 s.", "r²SCAN+rVV10 single point with band energies, 3 runs (10 atoms, 36 k-points): from 15 s (bands at 34 k-points) to 16 s (bands at 36 k-points) on 4 vCPUs (Intel Xeon), summing to 46 s.", "Together these used 15 vCPU-minutes."]}}